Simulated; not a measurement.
{"formula": "V12CrSi3", "space_group": "Pmmm", "property": "surface energy and work function", "of": {"face": "(0 1 0)", "terminations": ["2 V, with V4CrSi at 1.15 Å beneath it as cut", "V4Si2, with 2 V at 1.20 Å beneath it as cut"]}, "method": {"name": "r²SCAN on a slab", "program": "dft", "known_error": "In our r²SCAN tests on four faces of Fe and Ni, work functions were 0.25 to 1.0 eV too low, and Fe's mean surface energy matched measurement; other magnets' are untested."}, "notes": ["The slab was started in the crystal's magnetic order, and no other was tried at the face.", "The surface stress is rough: in our test on one face of a metal, it went from 0.8 to 1.9 N/m with the mesh and the thickness.", "The moments are sizes, for each element's outermost atoms, however deep those lie. Each is within a sphere whose radius is about 0.4 of its atom's shortest bond, so a change in that bond at the face changes the value by that alone.", "The cut breaks 41.3 V–V (2.39 to 2.89 Å), 22.9 V–Si (2.61 to 2.64 Å) and 4.6 V–Cr (2.62 Å) bonds per nm², for the two new faces together.", "The slab's two sides differ, so its energy and stress are their means, and any pair of numbers is in the order of the terminations.", "The slab is bare and stoichiometric. A learned potential (PET-OMat) chose its cut and starting positions, from which r²SCAN relaxed it, with its middle held. A reconstruction may have been missed, and no other thickness was tried.", "The remaining notes are on the crystal's structure and ground state.", "r²SCAN puts the magnetic metals Cr, Fe and Co too low in energy beside many of their compounds, so one that has been made can seem unstable, most of all where that element is among its competing phases.", "r²SCAN can give a metal moments that are too large, or that the real one lacks, and can choose the wrong order."], "caution": "Some of these results are doubtful; see the notes after them.", "structure": {"cell": {"a": 4.668, "b": 4.697, "c": 9.347}, "sites": [["V", "2i", 0.2534, 0, 0], ["V", "2j", 0.2523, 0, 0.5], ["V", "2r", 0, 0.5, 0.1216], ["V", "2r", 0, 0.5, 0.3724], ["V", "4v", 0.5, 0.2545, 0.2487], ["Cr", "1f", 0.5, 0.5, 0], ["Si", "1h", 0.5, 0.5, 0.5], ["Si", "2q", 0, 0, 0.2511]], "relaxed_in": "r²SCAN", "starting_structure": "a calculated one from the Alexandria database", "slab": {"atoms": 48, "thickness_A": 14.1, "surface_cell": {"a": 4.67, "b": 9.35, "gamma": 90.0}}}, "values": {"mean_surface_energy_J_per_m2": 2.58, "work_function_eV": [3.64, 4.31], "mean_tensile_surface_stress_averaged_over_directions_N_per_m": 1.9, "outer_atoms_move_out_from_slab_middle_A": [{"V": 0.07}, {"V": -0.15, "Si": -0.06}], "moment_within_spheres_of_topmost_atoms_μB": [{"Cr": 2.41}, {"Cr": 1.03}], "their_moment_within_spheres_in_the_crystal_μB": [{"Cr": 1.2}, {"Cr": 1.2}]}, "ground_state": {"method": "r²SCAN", "program": "dft", "energy_above_hull_meV_per_atom": 15, "magnetic_order": "ferrimagnetic"}, "notes_on_the_results": {"notes": ["Another cut of this face, which the learned potential puts about as low or lower, wasn't calculated to the end or failed a check."]}, "run_times": {"this_property": ["The learned potential PET-OMat, first guess at the structure, which DFT may not use (16 atoms): 8 s on 4 vCPUs (AMD EPYC).", "The learned potential PET-OMat, screening and relaxations of candidate slabs, 3 runs (at most 96 atoms): from 49 s (1 face) to 4.3 min (15 faces) on 16 vCPUs (Intel Xeon), summing to 7.1 min.", "r²SCAN relaxation in a fixed cell, 6 runs (spin-polarised, cell with vacuum): from 2.5 min (32 atoms, 64 k-points, 5 steps) to 16 min (96 atoms, 16 k-points, 9 steps) on 16 vCPUs (Intel Xeon), summing to 51 min.", "r²SCAN single point, 11 runs (spin-polarised): from 49 s (16 atoms, 1,008 k-points) to 12 min (64 atoms, 81 k-points, cell with vacuum) on 16 vCPUs (Intel Xeon), summing to 48 min.", "Together these used 28 vCPU-hours.", "These runs were for 6 cuts of its faces together."]}}